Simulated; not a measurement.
{"material": "amorphous Ta₀.₉Al₀.₁O₂.₀₆N₀.₂₃ on 4H-SiC", "family": "amorphous insulators on GaN and silicon carbide", "design": {"channel": "4H-SiC", "host": "Ta", "guest": "Al", "share": 0.1, "nitrogen": 0.1}, "what": "one periodic stack of amorphous Ta₀.₉Al₀.₁O₂.₀₆N₀.₂₃ and 4H-SiC(0001), with two interfaces", "formula": "Al3Ta27C120H24N8O72Si120", "method": "Quenched from the melt with the learned potential PET-MAD, and partly relaxed in r²SCAN with the channel's inner planes held. The barriers use this stack's line-up, HSE06 edges for the channel, and dielectric-dependent PBE0 edges for the vibrating glass. The channel is two mirrored halves, whose backs are capped with hydrogen and face each other across a gap.", "check_against_measurements": {"summary": "Barriers for holes were compared with 18 photoemission values from three groups, mostly of simple oxides on GaN. A change of insulator within one group's values was 0.63 eV off, against 1.03 eV for predicting no change, but among the metal oxides alone it was hardly better than predicting no change. Barriers for electrons failed the same check (1.6 eV off, no better than no change), and oxynitrides, the interface's own dipole and the other properties are unchecked.", "properties": {"barrier for holes": {"bar": "missed, with an error in a change of 0.63 eV, where 0.5 was allowed and predicting no change gives 1.03", "least_change_taken_as_resolved": "0.65 eV"}}, "failed": {"barrier for electrons": "an error in a change of 1.63 eV, against a bar of 0.50 and 1.60 for predicting no change"}}, "known_limit": "Against 12 measured cases on GaN and SiC, ten of this method's conduction edges were within about 0.8 eV, as often high as low. MgO's was about 3 eV too low, and that of an oxide of Al and Ti 1.5 eV too high. So a change in the barrier for electrons between insulators was no better than predicting none.", "caveats": ["By our own rule, a cell is partly crystallised if its cations' strongest Bragg peak is over half a perfect crystal's. Glassy ones have 0.15 to 0.4 of it, and some lie between.", "The hybrid's gaps of these glasses can miss those of real films by about 2 eV either way. Silica's is 9.9 eV against a measured 8.9 (Afanas'ev and Stesmans, 2000), and MgO's barriers on GaN are 2.3 eV for holes and 0.1 for electrons, against a measured 1.2 and 2.8 (Supardan and colleagues, 2019)."], "quench_ps": 13.8, "partly_crystallised": false, "strongest_bragg_peak_of_the_cations": 0.239, "barriers_ev": {"electrons": 0.146, "holes": 1.685}, "r2scan_gap_at_one_k_point_ev": 2.505, "largest_force_left_ev_angstrom": 0.674, "structure_from_learned_potential": {"lattice_angstrom": [[9.228, 5.328, 0.0], [-9.228, 5.328, 0.0], [0.0, 0.0, 45.494]], "sites_fractional": [["Si", 0.9957, 0.5013, 0.6022], ["Si", 0.1689, 0.8406, 0.6024], ["Si", 0.0036, 0.0044, 0.6025], ["Si", 0.1658, 0.3343, 0.5993], ["Si", 0.3283, 0.6656, 0.6022], ["Si", 0.3361, 0.1718, 0.6004], ["Si", 0.4909, 0.5034, 0.6052], ["Si", 0.6648, 0.8377, 0.6046], ["Si", 0.5013, 0.0019, 0.6032], ["Si", 0.6672, 0.3377, 0.602], ["Si", 0.8321, 0.6676, 0.6041], ["Si", 0.8344, 0.1697, 0.6013], ["C", 0.164, 0.6702, 0.5893], ["C", 0.3367, 0.0037, 0.5882], ["C", 0.1669, 0.1678, 0.5872], ["C", 0.3306, 0.502, 0.5874], ["C", 0.498, 0.8336, 0.5893], ["C", 0.501, 0.3407, 0.5892], ["C", 0.6635, 0.669, 0.5913], ["C", 0.8341, 0.0011, 0.5893], ["C", 0.6666, 0.1688, 0.5888], ["C", 0.8321, 0.503, 0.5877], ["C", 0.9993, 0.836, 0.5895], ["C", 0.999, 0.336, 0.5878], ["Si", 0.166, 0.6673, 0.5474], ["Si", 0.3342, 0.0003, 0.547], ["Si", 0.1664, 0.1664, 0.5463], ["Si", 0.3335, 0.5006, 0.5467], ["Si", 0.4997, 0.8332, 0.5476], ["Si", 0.5006, 0.3356, 0.5474], ["Si", 0.6657, 0.6668, 0.5484], ["Si", 0.8332, 0.9995, 0.5474], ["Si", 0.6665, 0.1669, 0.5472], ["Si", 0.8331, 0.5007, 0.547], ["Si", 0.9995, 0.8335, 0.5475], ["Si", 0.9994, 0.3339, 0.5466], ["C", 0.1667, 0.5, 0.5333], ["C", 0.3333, 0.8333, 0.5333], ["C", 0.1667, 1.0, 0.5333], ["C", 0.3333, 0.3333, 0.5333], ["C", 0.5, 0.6667, 0.5333], ["C", 0.5, 0.1667, 0.5333], ["C", 0.6667, 0.5, 0.5333], ["C", 0.8333, 0.8333, 0.5333], ["C", 0.6667, 1.0, 0.5333], ["C", 0.8333, 0.3333, 0.5333], ["C", 0.0, 0.6667, 0.5333], ["C", 0.0, 0.1667, 0.5333], ["Si", 0.1667, 0.5, 0.4917], ["Si", 0.3333, 0.8333, 0.4917], ["Si", 0.1667, 1.0, 0.4917], ["Si", 0.3333, 0.3333, 0.4917], ["Si", 0.5, 0.6667, 0.4917], ["Si", 0.5, 0.1667, 0.4917], ["Si", 0.6667, 0.5, 0.4917], ["Si", 0.8333, 0.8333, 0.4917], ["Si", 0.6667, 1.0, 0.4917], ["Si", 0.8333, 0.3333, 0.4917], ["Si", 0.0, 0.6667, 0.4917], ["Si", 0.0, 0.1667, 0.4917], ["C", 0.1667, 0.6667, 0.4778], ["C", 0.3333, 0.0, 0.4778], ["C", 0.1667, 0.1667, 0.4778], ["C", 0.3333, 0.5, 0.4778], ["C", 0.5, 0.8333, 0.4778], ["C", 0.5, 0.3333, 0.4778], ["C", 0.6667, 0.6667, 0.4778], ["C", 0.8333, 0.0, 0.4778], ["C", 0.6667, 0.1667, 0.4778], ["C", 0.8333, 0.5, 0.4778], ["C", 0.0, 0.8333, 0.4778], ["C", 0.0, 0.3333, 0.4778], ["Si", 0.1667, 0.6667, 0.4363], ["Si", 0.3333, 0.0, 0.4363], ["Si", 0.1667, 0.1667, 0.4363], ["Si", 0.3333, 0.5, 0.4363], ["Si", 0.5, 0.8333, 0.4363], ["Si", 0.5, 0.3333, 0.4363], ["Si", 0.6667, 0.6667, 0.4363], ["Si", 0.8333, 0.0, 0.4363], ["Si", 0.6667, 0.1667, 0.4363], ["Si", 0.8333, 0.5, 0.4363], ["Si", 0.0, 0.8333, 0.4363], ["Si", 0.0, 0.3333, 0.4363], ["C", 1.0, 0.5, 0.4226], ["C", 0.1667, 0.8333, 0.4226], ["C", 0.0, 0.0, 0.4226], ["C", 0.1667, 0.3333, 0.4226], ["C", 0.3333, 0.6667, 0.4226], ["C", 0.3333, 0.1667, 0.4226], ["C", 0.5, 0.5, 0.4226], ["C", 0.6667, 0.8333, 0.4226], ["C", 0.5, 1.0, 0.4226], ["C", 0.6667, 0.3333, 0.4226], ["C", 0.8333, 0.6667, 0.4226], ["C", 0.8333, 0.1667, 0.4226], ["Si", 1.0, 0.5, 0.381], ["Si", 0.1667, 0.8333, 0.381], ["Si", 0.0, 0.0, 0.381], ["Si", 0.1667, 0.3333, 0.381], ["Si", 0.3333, 0.6667, 0.381], ["Si", 0.3333, 0.1667, 0.381], ["Si", 0.5, 0.5, 0.381], ["Si", 0.6667, 0.8333, 0.381], ["Si", 0.5, 1.0, 0.381], ["Si", 0.6667, 0.3333, 0.381], ["Si", 0.8333, 0.6667, 0.381], ["Si", 0.8333, 0.1667, 0.381], ["C", 0.1667, 0.6667, 0.3671], ["C", 0.3333, 0.0, 0.3671], ["C", 0.1667, 0.1667, 0.3671], ["C", 0.3333, 0.5, 0.3671], ["C", 0.5, 0.8333, 0.3671], ["C", 0.5, 0.3333, 0.3671], ["C", 0.6667, 0.6667, 0.3671], ["C", 0.8333, 0.0, 0.3671], ["C", 0.6667, 0.1667, 0.3671], ["C", 0.8333, 0.5, 0.3671], ["C", 0.0, 0.8333, 0.3671], ["C", 0.0, 0.3333, 0.3671], ["H", 0.1667, 0.6667, 0.3436], ["H", 0.3333, 0.0, 0.3436], ["H", 0.1667, 0.1667, 0.3436], ["H", 0.3333, 0.5, 0.3436], ["H", 0.5, 0.8333, 0.3436], ["H", 0.5, 0.3333, 0.3436], ["H", 0.6667, 0.6667, 0.3436], ["H", 0.8333, 0.0, 0.3436], ["H", 0.6667, 0.1667, 0.3436], ["H", 0.8333, 0.5, 0.3436], ["H", 0.0, 0.8333, 0.3436], ["H", 0.0, 0.3333, 0.3436], ["Si", 0.0006, 0.4989, 0.001], ["Si", 0.1625, 0.829, 0.9985], ["Si", 0.9988, 0.9957, 0.9984], ["Si", 0.1614, 0.3288, 0.9991], ["Si", 0.3311, 0.6669, 0.9997], ["Si", 0.337, 0.1691, 0.9984], ["Si", 0.5042, 0.5043, 0.0005], ["Si", 0.6665, 0.8328, 0.001], ["Si", 0.5019, 0.9978, 0.9987], ["Si", 0.6698, 0.3355, 0.0013], ["Si", 0.8362, 0.6649, 0.0025], ["Si", 0.8288, 0.1618, 0.9996], ["C", 0.1654, 0.6666, 0.0143], ["C", 0.3328, 0.9988, 0.0112], ["C", 0.1675, 0.1642, 0.0123], ["C", 0.3327, 0.498, 0.0123], ["C", 0.4996, 0.8324, 0.0141], ["C", 0.5007, 0.3351, 0.0136], ["C", 0.6682, 0.6672, 0.0145], ["C", 0.8343, 0.9981, 0.0139], ["C", 0.6648, 0.1653, 0.0138], ["C", 0.8353, 0.4988, 0.0154], ["C", 0.0017, 0.834, 0.0142], ["C", 0.9971, 0.3303, 0.0137], ["Si", 0.1663, 0.667, 0.0554], ["Si", 0.3331, 0.9996, 0.0543], ["Si", 0.1668, 0.166, 0.0546], ["Si", 0.333, 0.4994, 0.0548], ["Si", 0.4998, 0.8335, 0.0553], ["Si", 0.4996, 0.3335, 0.0553], ["Si", 0.6667, 0.6668, 0.0558], ["Si", 0.8339, 0.9998, 0.0553], ["Si", 0.6664, 0.1661, 0.0552], ["Si", 0.834, 0.4997, 0.0561], ["Si", 0.0009, 0.8341, 0.0554], ["Si", 0.9994, 0.3327, 0.0552], ["C", 0.1667, 0.5, 0.0691], ["C", 0.3333, 0.8333, 0.0691], ["C", 0.1667, 1.0, 0.0691], ["C", 0.3333, 0.3333, 0.0691], ["C", 0.5, 0.6667, 0.0691], ["C", 0.5, 0.1667, 0.0691], ["C", 0.6667, 0.5, 0.0691], ["C", 0.8333, 0.8333, 0.0691], ["C", 0.6667, 1.0, 0.0691], ["C", 0.8333, 0.3333, 0.0691], ["C", 0.0, 0.6667, 0.0691], ["C", 0.0, 0.1667, 0.0691], ["Si", 0.1667, 0.5, 0.1107], ["Si", 0.3333, 0.8333, 0.1107], ["Si", 0.1667, 1.0, 0.1107], ["Si", 0.3333, 0.3333, 0.1107], ["Si", 0.5, 0.6667, 0.1107], ["Si", 0.5, 0.1667, 0.1107], ["Si", 0.6667, 0.5, 0.1107], ["Si", 0.8333, 0.8333, 0.1107], ["Si", 0.6667, 1.0, 0.1107], ["Si", 0.8333, 0.3333, 0.1107], ["Si", 0.0, 0.6667, 0.1107], ["Si", 0.0, 0.1667, 0.1107], ["C", 0.1667, 0.6667, 0.1246], ["C", 0.3333, 0.0, 0.1246], ["C", 0.1667, 0.1667, 0.1246], ["C", 0.3333, 0.5, 0.1246], ["C", 0.5, 0.8333, 0.1246], ["C", 0.5, 0.3333, 0.1246], ["C", 0.6667, 0.6667, 0.1246], ["C", 0.8333, 0.0, 0.1246], ["C", 0.6667, 0.1667, 0.1246], ["C", 0.8333, 0.5, 0.1246], ["C", 0.0, 0.8333, 0.1246], ["C", 0.0, 0.3333, 0.1246], ["Si", 0.1667, 0.6667, 0.166], ["Si", 0.3333, 0.0, 0.166], ["Si", 0.1667, 0.1667, 0.166], ["Si", 0.3333, 0.5, 0.166], ["Si", 0.5, 0.8333, 0.166], ["Si", 0.5, 0.3333, 0.166], ["Si", 0.6667, 0.6667, 0.166], ["Si", 0.8333, 0.0, 0.166], ["Si", 0.6667, 0.1667, 0.166], ["Si", 0.8333, 0.5, 0.166], ["Si", 0.0, 0.8333, 0.166], ["Si", 0.0, 0.3333, 0.166], ["C", 1.0, 0.5, 0.1798], ["C", 0.1667, 0.8333, 0.1798], ["C", 0.0, 0.0, 0.1798], ["C", 0.1667, 0.3333, 0.1798], ["C", 0.3333, 0.6667, 0.1798], ["C", 0.3333, 0.1667, 0.1798], ["C", 0.5, 0.5, 0.1798], ["C", 0.6667, 0.8333, 0.1798], ["C", 0.5, 1.0, 0.1798], ["C", 0.6667, 0.3333, 0.1798], ["C", 0.8333, 0.6667, 0.1798], ["C", 0.8333, 0.1667, 0.1798], ["Si", 1.0, 0.5, 0.2214], ["Si", 0.1667, 0.8333, 0.2214], ["Si", 0.0, 0.0, 0.2214], ["Si", 0.1667, 0.3333, 0.2214], ["Si", 0.3333, 0.6667, 0.2214], ["Si", 0.3333, 0.1667, 0.2214], ["Si", 0.5, 0.5, 0.2214], ["Si", 0.6667, 0.8333, 0.2214], ["Si", 0.5, 1.0, 0.2214], ["Si", 0.6667, 0.3333, 0.2214], ["Si", 0.8333, 0.6667, 0.2214], ["Si", 0.8333, 0.1667, 0.2214], ["C", 0.1667, 0.6667, 0.2352], ["C", 0.3333, 0.0, 0.2352], ["C", 0.1667, 0.1667, 0.2352], ["C", 0.3333, 0.5, 0.2352], ["C", 0.5, 0.8333, 0.2352], ["C", 0.5, 0.3333, 0.2352], ["C", 0.6667, 0.6667, 0.2352], ["C", 0.8333, 0.0, 0.2352], ["C", 0.6667, 0.1667, 0.2352], ["C", 0.8333, 0.5, 0.2352], ["C", 0.0, 0.8333, 0.2352], ["C", 0.0, 0.3333, 0.2352], ["H", 0.1667, 0.6667, 0.2588], ["H", 0.3333, 0.0, 0.2588], ["H", 0.1667, 0.1667, 0.2588], ["H", 0.3333, 0.5, 0.2588], ["H", 0.5, 0.8333, 0.2588], ["H", 0.5, 0.3333, 0.2588], ["H", 0.6667, 0.6667, 0.2588], ["H", 0.8333, 0.0, 0.2588], ["H", 0.6667, 0.1667, 0.2588], ["H", 0.8333, 0.5, 0.2588], ["H", 0.0, 0.8333, 0.2588], ["H", 0.0, 0.3333, 0.2588], ["O", 0.0791, 0.4977, 0.8206], ["Ta", 0.4518, 0.1632, 0.8309], ["N", 0.2213, 0.5602, 0.9038], ["N", 0.6757, 0.3538, 0.964], ["O", 0.8257, 0.0124, 0.9146], ["O", 0.6614, 0.8595, 0.6406], ["Ta", 0.3925, 0.722, 0.7306], ["O", 0.9334, 0.7362, 0.8406], ["O", 0.8444, 0.6636, 0.9672], ["O", 0.6568, 0.3753, 0.9103], ["Ta", 0.3913, 0.7478, 0.8853], ["O", 0.1832, 0.8732, 0.638], ["N", 0.8362, 0.654, 0.6415], ["Ta", 0.5808, 0.2342, 0.7126], ["O", 0.4211, 0.5879, 0.8661], ["O", 0.6206, 0.2071, 0.8509], ["O", 0.2334, 0.8219, 0.7954], ["O", 0.8386, 0.708, 0.7182], ["O", 0.8259, 0.4753, 0.8094], ["Ta", 0.6456, 0.5609, 0.7268], ["O", 0.1589, 0.3271, 0.6356], ["O", 0.1849, 0.2723, 0.7483], ["Ta", 0.4004, 0.8236, 0.8076], ["Ta", 0.0334, 0.7254, 0.7184], ["Ta", 0.8481, 0.4656, 0.7695], ["O", 0.4714, 0.3485, 0.8345], ["O", 0.0725, 0.23, 0.8018], ["Ta", 0.1874, 0.6747, 0.9365], ["O", 0.3049, 0.8312, 0.9104], ["N", 0.9926, 0.9842, 0.9596], ["O", 0.9789, 0.3919, 0.7693], ["O", 0.8691, 0.4471, 0.8681], ["O", 0.1287, 0.1329, 0.6875], ["Ta", 0.519, 0.3497, 0.94], ["O", 0.2998, 0.6197, 0.6957], ["O", 0.3385, 0.6227, 0.8108], ["O", 0.4611, 0.8566, 0.8482], ["O", 0.1184, 0.2346, 0.9072], ["Al", 0.5958, 0.6862, 0.9373], ["O", 0.2458, 0.8122, 0.7342], ["O", 0.9752, 0.6338, 0.9201], ["O", 0.6616, 0.1689, 0.6851], ["O", 0.3658, 0.1952, 0.9617], ["O", 0.6996, 0.5328, 0.7627], ["Ta", 0.6368, 0.9841, 0.6691], ["Ta", 0.4471, 0.5169, 0.8276], ["O", 0.9874, 0.6518, 0.7585], ["Ta", 0.6487, 0.9877, 0.9337], ["O", 0.1026, 0.8767, 0.6917], ["Ta", 0.2824, 0.2404, 0.7179], ["Ta", 0.2849, 0.4915, 0.6648], ["O", 0.0507, 0.0297, 0.8451], ["O", 0.8285, 0.0492, 0.6871], ["O", 0.6564, 0.824, 0.9649], ["O", 0.6788, 0.3445, 0.6378], ["Ta", 0.2621, 0.4124, 0.8922], ["O", 0.5281, 0.5202, 0.9626], ["Ta", 0.978, 0.1471, 0.9392], ["Al", 0.2172, 0.2194, 0.7836], ["N", 0.3131, 0.6687, 0.9631], ["Ta", 0.992, 0.1762, 0.6656], ["O", 0.2539, 0.5702, 0.7551], ["Ta", 0.3224, 0.9833, 0.764], ["Ta", 0.9448, 0.8024, 0.9355], ["O", 0.3702, 0.1346, 0.6921], ["Ta", 0.0944, 0.8932, 0.8602], ["O", 0.4257, 0.4229, 0.9126], ["O", 0.8441, 0.1647, 0.6376], ["O", 0.5335, 0.6523, 0.7304], ["O", 0.7592, 0.7189, 0.9205], ["N", 0.5373, 0.7882, 0.9136], ["O", 0.3077, 0.6426, 0.6378], ["O", 0.9727, 0.5679, 0.695], ["O", 0.0533, 0.8963, 0.8998], ["O", 0.6228, 0.0865, 0.9023], ["O", 0.3306, 0.1691, 0.636], ["Ta", 0.1598, 0.4485, 0.7883], ["O", 0.5136, 0.0009, 0.6392], ["O", 0.1536, 0.7364, 0.857], ["O", 0.4783, 0.3376, 0.7334], ["O", 0.2143, 0.048, 0.7434], ["O", 0.4878, 0.0833, 0.7411], ["N", 0.8913, 0.3132, 0.9148], ["O", 0.2055, 0.3406, 0.8532], ["O", 0.3305, 0.4066, 0.7926], ["Ta", 0.841, 0.4365, 0.9331], ["N", 0.8154, 0.1357, 0.9625], ["O", 0.3527, 0.4028, 0.6929], ["O", 0.9769, 0.4881, 0.6379], ["O", 0.6699, 0.4426, 0.6942], ["O", 0.9984, 0.5018, 0.9646], ["O", 0.6152, 0.6517, 0.8162], ["O", 0.8881, 0.1834, 0.8558], ["O", 0.304, 0.1241, 0.7946], ["O", 0.5177, 0.9946, 0.963], ["O", 0.7338, 0.3243, 0.7401], ["Al", 0.0425, 0.1876, 0.8404], ["O", 0.1325, 0.3037, 0.964], ["O", 0.4504, 0.5019, 0.6402], ["Ta", 0.7791, 0.2375, 0.878], ["Ta", 0.2075, 0.0266, 0.6637], ["O", 0.5235, 0.8758, 0.6999], ["O", 0.1394, 0.8119, 0.9621], ["O", 0.3036, 0.0336, 0.8546], ["O", 0.0823, 0.3568, 0.6827], ["Ta", 0.8277, 0.5013, 0.6607], ["Ta", 0.9763, 0.5793, 0.8401], ["O", 0.471, 0.8394, 0.7682], ["O", 0.4811, 0.046, 0.801], ["O", 0.0294, 0.0277, 0.6394]]}, "structure_after_r2scan": {"lattice_angstrom": [[9.228, 5.328, 0.0], [-9.228, 5.328, 0.0], [0.0, 0.0, 45.494]], "sites_fractional": [["Si", 0.9961, 0.5, 0.6019], ["Si", 0.1684, 0.8393, 0.6024], ["Si", 0.0041, 0.0037, 0.6025], ["Si", 0.1664, 0.3336, 0.5995], ["Si", 0.3281, 0.6646, 0.6021], ["Si", 0.3368, 0.1704, 0.601], ["Si", 0.4914, 0.5023, 0.6049], ["Si", 0.6653, 0.8363, 0.6045], ["Si", 0.5015, 0.0003, 0.6033], ["Si", 0.6675, 0.3368, 0.6022], ["Si", 0.8325, 0.6668, 0.6041], ["Si", 0.835, 0.1689, 0.6016], ["C", 0.1642, 0.6695, 0.5893], ["C", 0.3368, 0.0026, 0.5885], ["C", 0.168, 0.1674, 0.5876], ["C", 0.3308, 0.5012, 0.5874], ["C", 0.4982, 0.8324, 0.5894], ["C", 0.501, 0.3392, 0.5895], ["C", 0.6641, 0.6681, 0.5913], ["C", 0.8345, 0.0005, 0.5894], ["C", 0.667, 0.168, 0.5892], ["C", 0.8323, 0.5021, 0.5877], ["C", 0.9993, 0.8352, 0.5895], ["C", 0.9995, 0.3349, 0.5879], ["Si", 0.166, 0.6673, 0.5473], ["Si", 0.3344, 0.0002, 0.5471], ["Si", 0.1667, 0.1663, 0.5465], ["Si", 0.3334, 0.5004, 0.5466], ["Si", 0.4997, 0.8329, 0.5476], ["Si", 0.5005, 0.3352, 0.5475], ["Si", 0.6658, 0.6666, 0.5483], ["Si", 0.8335, 0.9994, 0.5474], ["Si", 0.6666, 0.1668, 0.5473], ["Si", 0.833, 0.5005, 0.5469], ["Si", 0.9995, 0.8334, 0.5475], ["Si", 0.9995, 0.3336, 0.5466], ["C", 0.1667, 0.5, 0.5333], ["C", 0.3333, 0.8333, 0.5333], ["C", 0.1667, 1.0, 0.5333], ["C", 0.3333, 0.3333, 0.5333], ["C", 0.5, 0.6667, 0.5333], ["C", 0.5, 0.1667, 0.5333], ["C", 0.6667, 0.5, 0.5333], ["C", 0.8333, 0.8333, 0.5333], ["C", 0.6667, 1.0, 0.5333], ["C", 0.8333, 0.3333, 0.5333], ["C", 0.0, 0.6667, 0.5333], ["C", 0.0, 0.1667, 0.5333], ["Si", 0.1667, 0.5, 0.4917], ["Si", 0.3333, 0.8333, 0.4917], ["Si", 0.1667, 1.0, 0.4917], ["Si", 0.3333, 0.3333, 0.4917], ["Si", 0.5, 0.6667, 0.4917], ["Si", 0.5, 0.1667, 0.4917], ["Si", 0.6667, 0.5, 0.4917], ["Si", 0.8333, 0.8333, 0.4917], ["Si", 0.6667, 1.0, 0.4917], ["Si", 0.8333, 0.3333, 0.4917], ["Si", 0.0, 0.6667, 0.4917], ["Si", 0.0, 0.1667, 0.4917], ["C", 0.1667, 0.6667, 0.4778], ["C", 0.3333, 0.0, 0.4778], ["C", 0.1667, 0.1667, 0.4778], ["C", 0.3333, 0.5, 0.4778], ["C", 0.5, 0.8333, 0.4778], ["C", 0.5, 0.3333, 0.4778], ["C", 0.6667, 0.6667, 0.4778], ["C", 0.8333, 0.0, 0.4778], ["C", 0.6667, 0.1667, 0.4778], ["C", 0.8333, 0.5, 0.4778], ["C", 0.0, 0.8333, 0.4778], ["C", 0.0, 0.3333, 0.4778], ["Si", 0.1667, 0.6667, 0.4363], ["Si", 0.3333, 0.0, 0.4363], ["Si", 0.1667, 0.1667, 0.4363], ["Si", 0.3333, 0.5, 0.4363], ["Si", 0.5, 0.8333, 0.4363], ["Si", 0.5, 0.3333, 0.4363], ["Si", 0.6667, 0.6667, 0.4363], ["Si", 0.8333, 0.0, 0.4363], ["Si", 0.6667, 0.1667, 0.4363], ["Si", 0.8333, 0.5, 0.4363], ["Si", 0.0, 0.8333, 0.4363], ["Si", 0.0, 0.3333, 0.4363], ["C", 1.0, 0.5, 0.4226], ["C", 0.1667, 0.8333, 0.4226], ["C", 0.0, 0.0, 0.4226], ["C", 0.1667, 0.3333, 0.4226], ["C", 0.3333, 0.6667, 0.4226], ["C", 0.3333, 0.1667, 0.4226], ["C", 0.5, 0.5, 0.4226], ["C", 0.6667, 0.8333, 0.4226], ["C", 0.5, 1.0, 0.4226], ["C", 0.6667, 0.3333, 0.4226], ["C", 0.8333, 0.6667, 0.4226], ["C", 0.8333, 0.1667, 0.4226], ["Si", 1.0, 0.5, 0.381], ["Si", 0.1667, 0.8333, 0.381], ["Si", 0.0, 0.0, 0.381], ["Si", 0.1667, 0.3333, 0.381], ["Si", 0.3333, 0.6667, 0.381], ["Si", 0.3333, 0.1667, 0.381], ["Si", 0.5, 0.5, 0.381], ["Si", 0.6667, 0.8333, 0.381], ["Si", 0.5, 1.0, 0.381], ["Si", 0.6667, 0.3333, 0.381], ["Si", 0.8333, 0.6667, 0.381], ["Si", 0.8333, 0.1667, 0.381], ["C", 0.1667, 0.6667, 0.3671], ["C", 0.3333, 0.0, 0.3671], ["C", 0.1667, 0.1667, 0.3671], ["C", 0.3333, 0.5, 0.3671], ["C", 0.5, 0.8333, 0.3671], ["C", 0.5, 0.3333, 0.3671], ["C", 0.6667, 0.6667, 0.3671], ["C", 0.8333, 0.0, 0.3671], ["C", 0.6667, 0.1667, 0.3671], ["C", 0.8333, 0.5, 0.3671], ["C", 0.0, 0.8333, 0.3671], ["C", 0.0, 0.3333, 0.3671], ["H", 0.1667, 0.6667, 0.3436], ["H", 0.3333, 0.0, 0.3436], ["H", 0.1667, 0.1667, 0.3436], ["H", 0.3333, 0.5, 0.3436], ["H", 0.5, 0.8333, 0.3436], ["H", 0.5, 0.3333, 0.3436], ["H", 0.6667, 0.6667, 0.3436], ["H", 0.8333, 0.0, 0.3436], ["H", 0.6667, 0.1667, 0.3436], ["H", 0.8333, 0.5, 0.3436], ["H", 0.0, 0.8333, 0.3436], ["H", 0.0, 0.3333, 0.3436], ["Si", 0.0011, 0.4977, 0.0012], ["Si", 0.1626, 0.8273, 0.9982], ["Si", 0.9985, 0.995, 0.9978], ["Si", 0.1604, 0.3273, 0.999], ["Si", 0.3316, 0.6661, 0.9994], ["Si", 0.3376, 0.1677, 0.9985], ["Si", 0.5053, 0.5031, 0.0], ["Si", 0.6669, 0.8315, 0.0013], ["Si", 0.5003, 0.996, 0.9997], ["Si", 0.6715, 0.3332, 0.0013], ["Si", 0.8372, 0.664, 0.0017], ["Si", 0.8269, 0.1576, 0.0], ["C", 0.166, 0.6655, 0.0142], ["C", 0.3321, 0.9973, 0.0114], ["C", 0.1678, 0.1636, 0.0119], ["C", 0.3329, 0.4964, 0.0117], ["C", 0.4997, 0.8308, 0.0142], ["C", 0.5021, 0.3345, 0.0133], ["C", 0.6687, 0.6656, 0.0141], ["C", 0.8347, 0.9963, 0.0141], ["C", 0.6644, 0.1632, 0.0142], ["C", 0.8359, 0.4984, 0.0152], ["C", 0.0017, 0.8332, 0.0138], ["C", 0.9966, 0.3286, 0.0137], ["Si", 0.1664, 0.6669, 0.0553], ["Si", 0.3325, 0.9992, 0.0544], ["Si", 0.1666, 0.1656, 0.0544], ["Si", 0.3331, 0.4991, 0.0546], ["Si", 0.4997, 0.8331, 0.0554], ["Si", 0.4999, 0.3337, 0.0552], ["Si", 0.6668, 0.6664, 0.0557], ["Si", 0.834, 0.9994, 0.0553], ["Si", 0.6664, 0.1659, 0.0554], ["Si", 0.8341, 0.4997, 0.056], ["Si", 0.0007, 0.8339, 0.0552], ["Si", 0.999, 0.3322, 0.0552], ["C", 0.1667, 0.5, 0.0691], ["C", 0.3333, 0.8333, 0.0691], ["C", 0.1667, 1.0, 0.0691], ["C", 0.3333, 0.3333, 0.0691], ["C", 0.5, 0.6667, 0.0691], ["C", 0.5, 0.1667, 0.0691], ["C", 0.6667, 0.5, 0.0691], ["C", 0.8333, 0.8333, 0.0691], ["C", 0.6667, 1.0, 0.0691], ["C", 0.8333, 0.3333, 0.0691], ["C", 0.0, 0.6667, 0.0691], ["C", 0.0, 0.1667, 0.0691], ["Si", 0.1667, 0.5, 0.1107], ["Si", 0.3333, 0.8333, 0.1107], ["Si", 0.1667, 1.0, 0.1107], ["Si", 0.3333, 0.3333, 0.1107], ["Si", 0.5, 0.6667, 0.1107], ["Si", 0.5, 0.1667, 0.1107], ["Si", 0.6667, 0.5, 0.1107], ["Si", 0.8333, 0.8333, 0.1107], ["Si", 0.6667, 1.0, 0.1107], ["Si", 0.8333, 0.3333, 0.1107], ["Si", 0.0, 0.6667, 0.1107], ["Si", 0.0, 0.1667, 0.1107], ["C", 0.1667, 0.6667, 0.1246], ["C", 0.3333, 0.0, 0.1246], ["C", 0.1667, 0.1667, 0.1246], ["C", 0.3333, 0.5, 0.1246], ["C", 0.5, 0.8333, 0.1246], ["C", 0.5, 0.3333, 0.1246], ["C", 0.6667, 0.6667, 0.1246], ["C", 0.8333, 0.0, 0.1246], ["C", 0.6667, 0.1667, 0.1246], ["C", 0.8333, 0.5, 0.1246], ["C", 0.0, 0.8333, 0.1246], ["C", 0.0, 0.3333, 0.1246], ["Si", 0.1667, 0.6667, 0.166], ["Si", 0.3333, 0.0, 0.166], ["Si", 0.1667, 0.1667, 0.166], ["Si", 0.3333, 0.5, 0.166], ["Si", 0.5, 0.8333, 0.166], ["Si", 0.5, 0.3333, 0.166], ["Si", 0.6667, 0.6667, 0.166], ["Si", 0.8333, 0.0, 0.166], ["Si", 0.6667, 0.1667, 0.166], ["Si", 0.8333, 0.5, 0.166], ["Si", 0.0, 0.8333, 0.166], ["Si", 0.0, 0.3333, 0.166], ["C", 1.0, 0.5, 0.1798], ["C", 0.1667, 0.8333, 0.1798], ["C", 0.0, 0.0, 0.1798], ["C", 0.1667, 0.3333, 0.1798], ["C", 0.3333, 0.6667, 0.1798], ["C", 0.3333, 0.1667, 0.1798], ["C", 0.5, 0.5, 0.1798], ["C", 0.6667, 0.8333, 0.1798], ["C", 0.5, 1.0, 0.1798], ["C", 0.6667, 0.3333, 0.1798], ["C", 0.8333, 0.6667, 0.1798], ["C", 0.8333, 0.1667, 0.1798], ["Si", 1.0, 0.5, 0.2214], ["Si", 0.1667, 0.8333, 0.2214], ["Si", 0.0, 0.0, 0.2214], ["Si", 0.1667, 0.3333, 0.2214], ["Si", 0.3333, 0.6667, 0.2214], ["Si", 0.3333, 0.1667, 0.2214], ["Si", 0.5, 0.5, 0.2214], ["Si", 0.6667, 0.8333, 0.2214], ["Si", 0.5, 1.0, 0.2214], ["Si", 0.6667, 0.3333, 0.2214], ["Si", 0.8333, 0.6667, 0.2214], ["Si", 0.8333, 0.1667, 0.2214], ["C", 0.1667, 0.6667, 0.2352], ["C", 0.3333, 0.0, 0.2352], ["C", 0.1667, 0.1667, 0.2352], ["C", 0.3333, 0.5, 0.2352], ["C", 0.5, 0.8333, 0.2352], ["C", 0.5, 0.3333, 0.2352], ["C", 0.6667, 0.6667, 0.2352], ["C", 0.8333, 0.0, 0.2352], ["C", 0.6667, 0.1667, 0.2352], ["C", 0.8333, 0.5, 0.2352], ["C", 0.0, 0.8333, 0.2352], ["C", 0.0, 0.3333, 0.2352], ["H", 0.1667, 0.6667, 0.2588], ["H", 0.3333, 0.0, 0.2588], ["H", 0.1667, 0.1667, 0.2588], ["H", 0.3333, 0.5, 0.2588], ["H", 0.5, 0.8333, 0.2588], ["H", 0.5, 0.3333, 0.2588], ["H", 0.6667, 0.6667, 0.2588], ["H", 0.8333, 0.0, 0.2588], ["H", 0.6667, 0.1667, 0.2588], ["H", 0.8333, 0.5, 0.2588], ["H", 0.0, 0.8333, 0.2588], ["H", 0.0, 0.3333, 0.2588], ["O", 0.099, 0.4509, 0.8187], ["Ta", 0.4848, 0.1483, 0.834], ["N", 0.2307, 0.5413, 0.9038], ["N", 0.6816, 0.3467, 0.9638], ["O", 0.8224, 0.0376, 0.9099], ["O", 0.6638, 0.8567, 0.6406], ["Ta", 0.4039, 0.7196, 0.7312], ["O", 0.9747, 0.7003, 0.8492], ["O", 0.847, 0.6621, 0.9663], ["O", 0.6734, 0.3908, 0.9108], ["Ta", 0.3979, 0.7272, 0.8838], ["O", 0.1788, 0.8695, 0.6382], ["N", 0.8378, 0.6542, 0.6416], ["Ta", 0.5873, 0.2316, 0.7133], ["O", 0.426, 0.5664, 0.8655], ["O", 0.6581, 0.1836, 0.852], ["O", 0.2266, 0.8126, 0.7975], ["O", 0.8555, 0.7085, 0.721], ["O", 0.8596, 0.4622, 0.8095], ["Ta", 0.6621, 0.5606, 0.7297], ["O", 0.161, 0.326, 0.6358], ["O", 0.2008, 0.2783, 0.749], ["Ta", 0.38, 0.7907, 0.8129], ["Ta", 0.0464, 0.7226, 0.7187], ["Ta", 0.8694, 0.4441, 0.7687], ["O", 0.5004, 0.3333, 0.8377], ["O", 0.0954, 0.1911, 0.7999], ["Ta", 0.1874, 0.6531, 0.9346], ["O", 0.2977, 0.8067, 0.9068], ["N", 0.9905, 0.9843, 0.9587], ["O", 0.994, 0.3659, 0.7681], ["O", 0.9115, 0.4041, 0.8671], ["O", 0.1329, 0.1345, 0.6881], ["Ta", 0.5267, 0.3466, 0.9407], ["O", 0.3098, 0.6207, 0.6959], ["O", 0.3562, 0.6019, 0.8085], ["O", 0.491, 0.84, 0.8488], ["O", 0.1194, 0.2175, 0.9065], ["Al", 0.6183, 0.6953, 0.937], ["O", 0.257, 0.8107, 0.7343], ["O", 0.9832, 0.6242, 0.9193], ["O", 0.6605, 0.166, 0.6843], ["O", 0.3683, 0.1945, 0.962], ["O", 0.7191, 0.5204, 0.7639], ["Ta", 0.641, 0.9825, 0.6688], ["Ta", 0.4632, 0.4913, 0.8276], ["O", 0.0042, 0.6276, 0.757], ["Ta", 0.6373, 0.9812, 0.9351], ["O", 0.1175, 0.8837, 0.694], ["Ta", 0.2939, 0.2448, 0.7176], ["Ta", 0.2891, 0.4931, 0.6646], ["O", 0.082, 0.0003, 0.8454], ["O", 0.8323, 0.0488, 0.6873], ["O", 0.6588, 0.8231, 0.9652], ["O", 0.6804, 0.3462, 0.6381], ["Ta", 0.2684, 0.3894, 0.8906], ["O", 0.5346, 0.5191, 0.9609], ["Ta", 0.9757, 0.1595, 0.9381], ["Al", 0.2416, 0.1858, 0.7811], ["N", 0.3162, 0.6678, 0.9627], ["Ta", 0.9955, 0.1771, 0.666], ["O", 0.2683, 0.5564, 0.7536], ["Ta", 0.3481, 0.9715, 0.7676], ["Ta", 0.9655, 0.8118, 0.9366], ["O", 0.3727, 0.1337, 0.6936], ["Ta", 0.1305, 0.8766, 0.8629], ["O", 0.4234, 0.3886, 0.9102], ["O", 0.8457, 0.1637, 0.6379], ["O", 0.5484, 0.655, 0.7331], ["O", 0.7821, 0.7371, 0.9199], ["N", 0.5438, 0.7839, 0.9136], ["O", 0.3061, 0.6408, 0.6378], ["O", 0.9865, 0.5733, 0.6933], ["O", 0.0824, 0.894, 0.9013], ["O", 0.6207, 0.092, 0.9056], ["O", 0.3342, 0.1667, 0.6369], ["Ta", 0.1837, 0.4171, 0.7843], ["O", 0.5129, 0.9964, 0.6394], ["O", 0.214, 0.7079, 0.8497], ["O", 0.4895, 0.3384, 0.7338], ["O", 0.2369, 0.0604, 0.751], ["O", 0.5008, 0.0795, 0.7418], ["N", 0.9104, 0.3094, 0.9168], ["O", 0.2247, 0.3115, 0.8519], ["O", 0.3536, 0.3802, 0.7921], ["Ta", 0.8464, 0.4317, 0.9323], ["N", 0.8077, 0.1242, 0.9629], ["O", 0.3595, 0.4038, 0.6931], ["O", 0.9773, 0.4863, 0.6376], ["O", 0.6848, 0.4448, 0.6963], ["O", 0.0027, 0.4999, 0.9646], ["O", 0.6318, 0.6258, 0.8169], ["O", 0.9136, 0.149, 0.855], ["O", 0.3478, 0.1195, 0.7985], ["O", 0.5092, 0.9895, 0.9636], ["O", 0.7448, 0.3086, 0.7397], ["Al", 0.0656, 0.1558, 0.8383], ["O", 0.1272, 0.3033, 0.9637], ["O", 0.4527, 0.5021, 0.6401], ["Ta", 0.8049, 0.1937, 0.8802], ["Ta", 0.2048, 0.0229, 0.6637], ["O", 0.533, 0.8741, 0.7002], ["O", 0.1393, 0.81, 0.9617], ["O", 0.341, 0.0156, 0.8585], ["O", 0.0867, 0.3585, 0.683], ["Ta", 0.8314, 0.5024, 0.6606], ["Ta", 0.0084, 0.5403, 0.8396], ["O", 0.4448, 0.8263, 0.7702], ["O", 0.493, 0.0135, 0.8049], ["O", 0.0305, 0.0261, 0.6398]]}, "definitions": "The barrier for holes is the channel's valence edge less the insulator's, and that for electrons is the insulator's conduction edge less the channel's. By our own rule, the glass's valence edge passes over one filled level for every 20 anions, which in oxides usually puts it 0.2 to 0.7 eV under the highest, and with nitrogen can put it further. Its conduction edge passes over up to as many empty levels that are spread over fewer than ten atoms.", "run_times": ["r²SCAN and HSE06 on the channel's crystal (8 atoms): 8 s on 16 vCPUs (Intel Xeon).", "melt, quench and vibrations of the glass with PET-MAD, 6 runs (102 atoms): 1,990 to 2,367 s each on 4 vCPUs (AMD EPYC).", "r²SCAN relaxation of the glass in the DFT code, 6 runs (102 atoms): 331 to 698 s each on 16 vCPUs (Intel Xeon).", "levels of the glass in the DFT code, once with HSE06 and twice with dielectric-dependent PBE0, 6 runs (102 atoms): 320 to 874 s each on 16 vCPUs (Intel Xeon).", "melt and quench of the insulator on the channel with PET-MAD, 10 runs (278 atoms): 558 to 1,229 s each on 16 vCPUs (AMD EPYC, Intel Xeon).", "r²SCAN relaxation of the stack in the DFT code, 10 runs (374 atoms): 232 to 810 s each on 16 vCPUs (Intel Xeon)."]}